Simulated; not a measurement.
{"formula": "Mo2Mn4Ga3C3", "space_group": "C2/c", "property": "Bader charges", "method": {"name": "r²SCAN, with Bader's analysis of the density", "program": "our DFT code", "known_error": "In our tests on over 100 crystals, our DFT code's and VASP's mean charges of an element differed by 0.01 e in the median, and by about 0.3 e at most, in perchlorates, where our DFT code's match a calculation with all the electrons."}, "notes": ["A Bader charge is not an oxidation state: in a salt it's usually smaller, and in an alloy it also counts how the atoms share the space.", "Our own script averages the atoms' charges, and gives any maximum of the density on a bond between two like atoms of a non-metal or metalloid to those atoms.", "Electrons between the atoms, as in an electride, count as an atom's unless the density has a maximum there.", "The remaining notes are on the crystal's structure and ground state.", "r²SCAN can give a metal moments that are too large, or that the real one lacks, and can choose the wrong order."], "values": {"mean_charges_e": {"Mo": 0.98, "Mn": 0.85, "Ga": -0.33, "C": -1.45}, "mean_basin_volumes_Å3": {"Mo": 13.6, "Mn": 10.2, "Ga": 16.8, "C": 9.8}}, "structure": {"cell": {"a": 8.944, "b": 5.17, "c": 13.129, "beta": 103.26}, "sites": [["Mo", "8f", 0.0563, 0.0857, 0.9128], ["Mn", "8f", 0.1119, 0.4188, 0.0887], ["Mn", "8f", 0.2193, 0.4139, 0.4113], ["Ga", "4e", 0, 0.5669, 0.25], ["Ga", "8f", 0.175, 0.0911, 0.2499], ["C", "4c", 0.25, 0.25, 0], ["C", "8f", 0.0847, 0.2534, 0.5002]], "relaxed_in": "r²SCAN", "starting_structure": "a calculated one from the Open Quantum Materials Database"}, "ground_state": {"method": "r²SCAN", "program": "our DFT code", "energy_above_hull_meV_per_atom": 45, "magnetic_order": "ferromagnetic"}, "run_times": {"this_property": ["Our DFT code, r²SCAN single point with Bader charges (24 atoms, 300 k-points, spin-polarised): 2.9 min on 16 vCPUs (Intel Xeon)."]}}